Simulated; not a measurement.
{"formula": "Y4MgNi", "space_group": "F-43m", "property": "Bader charges", "method": {"name": "r²SCAN, with Bader's analysis of the density", "program": "our DFT code", "known_error": "In our tests on over 100 crystals, our DFT code's and VASP's mean charges of an element differed by 0.01 e in the median, and by about 0.3 e at most, in perchlorates, where our DFT code's match a calculation with all the electrons."}, "notes": ["Sites are numbered by element in the order of the structure's list, and are given only where an element's atoms differ by 0.05 e or more.", "A Bader charge is not an oxidation state: in a salt it's usually smaller, and in an alloy it also counts how the atoms share the space.", "Our own script averages the atoms' charges, and gives any maximum of the density on a bond between two like atoms of a non-metal or metalloid to those atoms.", "Electrons between the atoms, as in an electride, count as an atom's unless the density has a maximum there."], "caution": "Some of these results are doubtful; see the notes after them.", "structure": {"cell": {"a": 13.709}, "sites": [["Y", "16e", 0.0954, 0.0954, 0.0954], ["Y", "24f", 0.3142, 0, 0], ["Y", "24g", 0.5627, 0.25, 0.25], ["Mg", "16e", 0.3287, 0.3287, 0.3287], ["Ni", "16e", 0.8916, 0.8916, 0.8916]], "relaxed_in": "r²SCAN", "starting_structure": "a calculated one from the Materials Project"}, "values": {"mean_charges_e": {"Y": 0.97, "Mg": null, "Ni": -2.54}, "charges_of_unlike_sites_e": {"Y1": 1.22, "Y2": 0.69, "Y3": 1.08}, "mean_basin_volumes_Å3": {"Y": 23.3, "Mg": 29.1, "Ni": 32.9}, "electrons_outside_the_atoms_per_formula_unit": null}, "ground_state": {"method": "r²SCAN", "program": "our DFT code", "energy_above_hull_meV_per_atom": 0, "magnetic_order": "ferromagnetic", "kind_of_order_is_decided_in_this_method": false}, "notes_on_the_results": {"notes": ["The density has maxima away from the nuclei, whose 0.58 electrons per formula unit belong to no atom.", "Some are so faint that a small change of the density could remove them. Mg has −0.76 e with them and about −1.07 without, so its charge is not settled.", "The basins leave out 4% of the cell, where the density is under 0.001 electrons per bohr³ or belongs to no atom.", "The remaining notes are on the crystal's structure and ground state.", "The magnetic order is undecided, since the lowest states are too close to rank with confidence. DFT often gives a metal weak moments that the real one lacks, so this one's may not be real."]}, "run_times": {"this_property": ["Our DFT code, r²SCAN single point with Bader charges (24 atoms, 5×5×5 k-mesh, spin-polarised): 73 s on 16 vCPUs (AMD EPYC)."]}}